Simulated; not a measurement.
{"formula": "Mg2OSe", "space_group": "Pmmn", "property": "point defect", "of": {"defect": "interstitial Se"}, "method": {"name": "DD-RSH-CAM supercell at one k-point, with the atoms held where r²SCAN left them after a search in PBEsol, and corrected for its size", "program": "VASP 6.6.1, with our DFT code for the band gap and the permittivities, and pydefect 0.10.1 for the correction"}, "notes": ["Charges from +2 to −2 were calculated, in a supercell of 64 atoms whose images lie 10.9 Å apart. There, at one mean-value k-point, away from Γ, VASP relaxed 22 defect structures with PBEsol, and then, with r²SCAN, the best at each charge that the defect held. A relaxation stops, often at its first step in the second functional, once it is predicted to gain under 4 meV more in the first or 8 meV in the second, and that gain is counted. One that runs out of steps may have up to 50 meV left. The size correction (after Kumagai and Oba) uses a static permittivity of 12.6 to 15.2 by axis.", "Only its likeliest places were calculated, so a lower one may have been missed. Only the nearest neighbours are listed, so longer bonds may be left out.", "In our tests on nine oxides of Zn, Cd or main-group metals, DD-RSH-CAM's gap was always wider than the measured one, by 0.7 eV on average. So this gap may be too wide, and levels may lie nearer one edge or both than is given.", "The remaining notes are on the crystal's structure and ground state.", "The gap in r²SCAN is typically 20 to 30% too narrow, by our tests."], "caution": "Some of these results are doubtful; see the notes after them.", "values": {"host_band_gap_eV": 4.28, "stable_charges": [2, 0, -2], "further_charges_may_be_stable": true, "transition_levels": [{"charges": "+2/0", "above_valence_band_eV": 0.57, "below_conduction_band_eV": 3.71}, {"charges": "0/-2", "above_valence_band_eV": 3.05, "below_conduction_band_eV": 1.22}]}, "structure": {"origin_choice": 2, "cell": {"a": 3.684, "b": 4.047, "c": 8.092}, "sites": [["Mg", "2a", 0.25, 0.25, 0.1697], ["Mg", "2b", 0.25, 0.75, 0.4538], ["O", "2a", 0.25, 0.25, 0.4237], ["Se", "2a", 0.25, 0.25, 0.8339]], "relaxed_in": "r²SCAN", "starting_structure": "a calculated one from the Alexandria database"}, "ground_state": {"method": "r²SCAN", "program": "our DFT code", "energy_above_hull_meV_per_atom": 71, "magnetic_order": "none"}, "notes_on_the_results": {"notes": ["VASP then ran DD-RSH-CAM on five of the defect's structures and on the perfect cell, with the atoms held. Those are the states that were stable in r²SCAN or might become so, and the hybrid hasn't tested any other charge. The valence-band top is the perfect cell's highest level, moved by r²SCAN's step from its k-point to the true top, and the gap of 4.3 eV is DD-RSH-CAM's by our DFT code. DD-RSH-CAM's share of exact exchange falls from 100% at short range to 21% at long range, which is the inverse of the crystal's electronic permittivity, and is half way between at 0.4 Å.", "As the Fermi level rises through the gap, the defect's charge goes from +2 to 0, then −2. (+2/0) lies 0.57 eV above the valence-band top and 3.71 eV below the conduction-band bottom. It takes more than one electron at once, but there the charge +1 lies 0.01 eV higher, so near that a negative U isn't shown. (0/−2) lies 3.05 eV above the valence-band top and 1.22 eV below the conduction-band bottom. It takes more than one electron at once (negative U), and there the charge −1 lies 0.34 eV higher.", "Counting from the valence-band top, the study from r²SCAN's energies, in HSE06's gap of 3.6 eV, has (+2/+1) at 0.28 eV; (+1/0) at 0.39 eV; (0/−2) at 2.81 eV. That puts (+2/+1) 3.29 eV, (+1/0) 3.18 eV and (0/−2) 0.76 eV below HSE06's conduction-band bottom.", "At a charge of −2, it has 4 Mg at 2.42 to 2.56 Å and 2 Se at 2.89 Å. At a charge of 0, it has 1 Se at 2.26 Å and 3 Mg at 2.45 to 2.47 Å, and one Se atom has moved 1.0 Å away from it. At a charge of +2, it has 3 Se at 2.39 to 2.51 Å and 3 Mg at 2.45 to 2.82 Å, and 2 Mg atoms have moved 0.7 to 0.8 Å away from it.", "At a charge of 0, DD-RSH-CAM leaves a force of 0.8 eV/Å, net of any in the perfect cell, on an atom, so that state might gain up to some tenths of an eV by relaxing."], "on_the_method": {"known_error": "This sort of defect wasn't checked systematically, but donors' levels deeper than 0.1 eV were 0.4 eV from measured ones on average, and anion vacancies' 0.2 eV."}}, "run_times": {"this_property": ["Our DFT code, r²SCAN DFPT permittivity and Born charges with their ground state (8 atoms, 72 k-points, 500-point k-mesh for the density and further k-points of its own for the field's response): 94 s on 4 vCPUs (AMD EPYC).", "Our DFT code, RPA@r²SCAN dielectric matrix at one q-point with its ground state (8 atoms, 4 k-points, 1,083 empty bands, 150 eV screening cutoff): 11 s on 16 vCPUs (Intel Xeon).", "Our DFT code, DD-RSH-CAM single point (8 atoms, 75 k-points): 9 s on 16 vCPUs (AMD EPYC 9R45).", "Our DFT code, DD-RSH-CAM's screened stand-in single point with band energies (8 atoms, 75 k-points, bands at 3 k-points): 34 s on 16 vCPUs (Intel Xeon).", "Our DFT code, r²SCAN single point (8 atoms, 72 k-points): 5 s on 4 vCPUs (Intel Xeon 6975P-C).", "Our DFT code, HSE06 single point with band energies (8 atoms, 75 k-points, bands at 3 k-points): 28 s on 16 vCPUs (Intel Xeon).", "Our DFT code, r²SCAN single point with band energies (8 atoms, 160 k-points, bands at 4 k-points): 5 s on 4 vCPUs (AMD EPYC 9R45).", "Our DFT code, r²SCAN DFPT Γ-point phonons, permittivity and Born charges with their ground state (8 atoms, 72 k-points, 500-point k-mesh for the density and further k-points of its own for the field's response): 26 s on 16 vCPUs (AMD EPYC).", "pydefect, finite-size charge corrections, 22 runs: 2 to 3 s each on 4 vCPUs (AMD EPYC), summing to 60 s.", "Its runs, timed or not, include those on the perfect crystal, and the semilocal search for the defect's structures."]}}